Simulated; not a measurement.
{"formula": "Rb(H2SeO3)(HSeO3)", "space_group": "P2_12_12_1", "property": "relaxed structure and ground state", "method": {"name": "PBE", "program": "dft", "in_general": "The crystal is relaxed with density functional theory in a plane-wave PAW code, using PBE, a GGA functional, with spin. DFT starts from a learned potential's guess (PET-MAD or PET-OMat) where that lies near the starting structure, and from the starting structure too where the guess goes far. A few collinear magnetic orders are tried wherever a moment survives, and the relaxation keeps the starting symmetry unless such an order lowers it. All this is at 0 K, for perfectly ordered crystals, without zero-point energy, spin–orbit coupling, a Hubbard U or long-range dispersion forces."}, "values": {"volume_Å3_per_atom": 15.26, "density_g_per_cm3": 3.11, "formation_energy_eV_per_atom": -1.053, "band_gap_eV": 4.16, "least_direct_gap_eV": 4.27, "magnetic_order": "none"}, "structure": {"cell": {"a": 6.092, "b": 6.568, "c": 18.302}, "sites": [["Rb", "4a", 0.0207, 0.0194, 0.3384], ["H", "4a", 0.0226, 0.2419, 0.7186], ["H", "4a", 0.1609, 0.0374, 0.1356], ["H", "4a", 0.2346, 0.7009, 0.5124], ["Se", "4a", 0.0198, 0.9267, 0.9949], ["Se", "4a", 0.043, 0.448, 0.8527], ["O", "4a", 0.0131, 0.4426, 0.4126], ["O", "4a", 0.0635, 0.711, 0.8279], ["O", "4a", 0.1704, 0.3219, 0.7857], ["O", "4a", 0.2163, 0.5644, 0.5388], ["O", "4a", 0.234, 0.9039, 0.6755], ["O", "4a", 0.2323, 0.0818, 0.9747]], "relaxed_in": "PBE", "starting_structure": "a measured one from the Crystallography Open Database", "before_relaxation": {"space_group": "P2_12_12_1", "cell": {"a": 5.899, "b": 6.243, "c": 17.909}, "sites": [["Rb", "4a", 0.0121, 0.0163, 0.3322], ["H", "4a", 0.0215, 0.252, 0.7205], ["H", "4a", 0.1486, 0.0346, 0.1354], ["H", "4a", 0.232, 0.7093, 0.5114], ["Se", "4a", 0.0191, 0.9187, 0.9914], ["Se", "4a", 0.0337, 0.4536, 0.855], ["O", "4a", 0.027, 0.4393, 0.4147], ["O", "4a", 0.0588, 0.7203, 0.8285], ["O", "4a", 0.1729, 0.3248, 0.7889], ["O", "4a", 0.2067, 0.5674, 0.5417], ["O", "4a", 0.2417, 0.9059, 0.6752], ["O", "4a", 0.2425, 0.0708, 0.9733]]}}, "measured": ["Measured at an unlisted temperature: a = 5.899 Å, b = 6.243 Å and c = 17.909 Å (Kristallografiya 22, 69, 1977; COD 1530500). The relaxed volume is 11.0% larger. In the measured cell, the relaxed fractional coordinates put every atom within 0.13 Å of its measured place."], "notes_on_the_results": {"notes": ["Relaxed Rb(H₂SeO₃)(HSeO₃): space group P2_12_12_1, 48 atoms in the primitive cell, 15.26 Å³ per atom, 3.11 g/cm³", "Neighbours: Rb has 8 O at 2.97 to 3.37 Å [2 more O at 3.98 to 4.02 Å]. H1, H2 and H3 have 1 O at 1.02 to 1.04 Å, and face 1 O at 1.51 to 1.61 Å (O–H···O 171 to 177°). Se1 and Se2 have 3 O at 1.67 to 1.81 Å [SeO₃ trigonal pyramid]. O1 and O6 have 1 H at 1.51 to 1.60 Å on another atom, 1 Se at 1.69 to 1.71 Å and 1 Rb at 2.99 to 3.09 Å. O2 and O4 have 1 H at 1.02 Å, 1 Se at 1.79 to 1.81 Å and 1 Rb at 2.97 to 3.10 Å. O3 has 1 H at 1.61 Å on another atom, 1 Se at 1.67 Å and 2 Rb at 3.08 and 3.29 Å. O5 has 1 H at 1.04 Å, 1 Se at 1.79 Å and 2 Rb at 3.29 and 3.37 Å.", "Formation energy: −1.053 eV per atom, from bcc Rb (space group Im-3m), H₂ molecules, trigonal Se (space group P3_121) and O₂ molecules.", "Magnetism: no moments survive from a start with parallel spins.", "Band gap (PBE): 4.16 eV, indirect, from the zone-boundary point k = (0, 0.5, 0.5) to a point near k = (0.4, 0, 0). The least direct gap is 4.27 eV, at a point near k = (0.08, 0, 0). Here k is in the reciprocal axes of the conventional cell."]}, "run_times": {"this_calculation": ["The learned potential PET-MAD, first guess at the structure, which DFT may not use (48 atoms): 28 s on 4 vCPUs (AMD EPYC).", "PBE single point (48 atoms, 18 k-points, spin-polarised): 48 s on 4 vCPUs (AMD EPYC).", "PBE single point (48 atoms, 60 k-points): 30 s on 16 vCPUs (Intel Xeon).", "PBE relaxation (48 atoms, 18 k-points, 12 steps): 76 s on 16 vCPUs (Intel Xeon).", "PBE single point with band energies, 2 runs (48 atoms, 12 k-points): 21 s (bands at 16 k-points) and 35 s (bands at 37 k-points) on 16 vCPUs.", "PBE single point with band energies (48 atoms, 12 k-points, bands at 7 k-points): 24 s on 4 vCPUs (AMD EPYC).", "Together these used 50 vCPU-minutes."]}}